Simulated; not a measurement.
{"formula": "FeZnSb6", "space_group": "C2/m", "property": "relaxed structure and formation energy", "method": {"name": "r²SCAN+rVV10", "program": "dft"}, "notes": ["A learned potential took the relaxation's first steps, and DFT finished it. No distortion of lower symmetry was looked for, except any that an order of spins or orbitals brings, so the crystal may be unstable against one.", "The values with spin–orbit coupling rest on a further run, with no atom moved and the spins started along c. All the others leave it out.", "The hull is built from a list of measured and predicted phases of these elements, in the same method. Most of those were relaxed by a learned potential and then loosely by DFT, which in a few left the potential's cell as it was.", "In our tests the cohesive energies of 22 transition metals missed by 0.4 eV per atom on average, and a compound carries its elements' errors in proportion.", "The states at the Fermi level are averaged over about 0.1 eV.", "A label such as Sb1 counts that element's sites, in the structure's order.", "Our list of phases has no other structure of this formula, so none was compared.", "r²SCAN puts the magnetic metals Cr, Fe and Co too low in energy beside many of their compounds, so one that has been made can seem unstable, most of all where that element is among its competing phases. In our tests, the formation energies of CoSb, Co₂P, Zr₂Co, HfCo₂, FeGe, FeSi and Cr₃Si lay about 0.1 to 0.2 eV per atom above measured ones, but those of Pt's alloys with Cr or Fe (CrPt₃, FePt, FePt₃ and Fe₃Pt) lay about as far below.", "r²SCAN+rVV10 can give a metal moments that are too large, or that the real one lacks, and can choose the wrong order."], "structure": {"cell": {"a": 13.199, "b": 9.239, "c": 9.384, "beta": 134.4}, "sites": [["Fe", "4e", 0.25, 0.25, 0], ["Zn", "4f", 0.25, 0.25, 0.5], ["Sb", "4i", 0.1413, 0, 0.2915], ["Sb", "4i", 0.1748, 0, 0.0191], ["Sb", "8j", 0.0147, 0.3437, 0.858], ["Sb", "8j", 0.1525, 0.1593, 0.6677]], "relaxed_in": "r²SCAN+rVV10", "before_relaxation": {"source": "a calculated one from the Alexandria database", "space_group": "C2/m", "cell": {"a": 13.305, "b": 9.269, "c": 9.471, "beta": 134.24}, "sites": [["Fe", "4e", 0.25, 0.25, 0], ["Zn", "4f", 0.25, 0.25, 0.5], ["Sb", "4i", 0.1372, 0, 0.2869], ["Sb", "4i", 0.1798, 0, 0.0222], ["Sb", "8j", 0.0158, 0.3413, 0.8589], ["Sb", "8j", 0.1534, 0.1603, 0.6705]]}}, "values": {"formation_energy_eV_per_atom": 0.087, "energy_above_hull_meV_per_atom": 108, "cohesive_energy_eV_per_atom": 2.84, "band_gap_eV": 0.0, "states_at_fermi_level_per_eV_per_atom": 0.48, "unenhanced_sommerfeld_coefficient_mJ_per_K2_per_mol_of_atoms": 1.14, "density_g_per_cm3": 6.92, "volume_Å3_per_atom": 25.55, "magnetic_order": "antiferromagnetic", "kind_of_order_is_decided_in_this_method": true, "net_moment_μB_per_formula_unit": 0.0, "formation_energy_with_spin_orbit_eV_per_atom": 0.087, "band_gap_with_spin_orbit_eV": 0.0, "states_at_fermi_level_with_spin_orbit_per_eV_per_atom": 0.48, "dimensions_of_bonding": 3, "is_polar": false, "nearest_neighbours_Å": {"Fe–Sb": 2.53, "Zn–Sb": 2.7}, "neighbours": {"Fe": "6 Sb (2 at 2.53, 2 at 2.54 and 2 at 2.57 Å) [octahedron, angles 84 to 96°]", "Zn": "6 Sb (2 at 2.70, 2 at 2.77 and 2 at 2.80 Å) [octahedron, angles 79 to 101°]", "Sb1": "2 Zn at 2.70 Å and 2 Sb at 2.88 and 2.98 Å", "Sb2": "2 Fe at 2.57 Å (128° apart) and 2 Sb at 2.88 and 2.98 Å", "Sb3": "1 Fe at 2.53 Å, 1 Zn at 2.80 Å and 2 Sb at 2.89 and 2.95 Å", "Sb4": "1 Fe at 2.54 Å, 1 Zn at 2.77 Å and 2 Sb at 2.90 and 2.94 Å"}, "lowest_mixture_of_other_formulas": [{"formula": "Sb", "share_of_atoms": 0.5}, {"formula": "ZnSb2", "space_group": "P2_1/c", "share_of_atoms": 0.375, "formation_energy_eV_per_atom": -0.056, "structure_is_by_analogy": true}, {"formula": "Fe", "share_of_atoms": 0.125}], "energy_above_that_mixture_meV_per_atom": 108}, "notes_on_the_results": {"notes": ["The formation energy is relative to ferromagnetic bcc Fe, hcp Zn and rhombohedral Sb."], "on_the_method": {"known_error": "On compounds with a large volume per atom in our tests, it missed measured formation enthalpies by 0.06 eV per atom and volumes by 1.7% on average. Its competing phases and elements may have used any of our builds. Put on one zero, their energies agreed within 0.13 meV per atom in nine of ten, but about one magnetic run in fifty ended in another state."}}, "run_times": {"relaxation_and_ground_state": ["The learned potential PET-OMat, first guess at the structure, which DFT may not use (16 atoms): 14 s on 4 vCPUs (AMD EPYC).", "r²SCAN+rVV10 single point, 26 runs: from 10 s (16 atoms, 105 k-points, light settings) to 4.2 min (32 atoms, 108 k-points, spin-polarised) on 16 vCPUs, summing to 24 min.", "r²SCAN+rVV10 relaxation, 4 runs (spin-polarised): from 78 s (16 atoms, 105 k-points, 5 steps) to 2.7 min (32 atoms, 54 k-points, 7 steps) on 16 vCPUs (Intel Xeon), summing to 7.0 min.", "r²SCAN+rVV10 single point with band energies (32 atoms, 108 k-points, bands at 114 k-points, spin-polarised): 3.1 min on 16 vCPUs (Intel Xeon).", "r²SCAN+rVV10 single point with density of states (32 atoms, 24 k-points, 192-point k-mesh for the density of states, spin-polarised): 88 s on 16 vCPUs (Intel Xeon).", "r²SCAN+rVV10+SOC single point with density of states (32 atoms, 24 k-points, 192-point k-mesh for the density of states): 8.5 min on 16 vCPUs (Intel Xeon).", "Together these used 12 vCPU-hours."]}}